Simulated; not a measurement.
{"formula": "C14H14N2O2S2", "space_group": "P-1", "property": "refractive index and optical absorption", "method": {"name": "r²SCAN+rVV10 by independent particles, moved to HSE06's gap, without excitons, local fields, phonons or spin–orbit coupling", "program": "dft", "known_error": "In our tests on three crystals of molecules or rare-gas atoms the refractive index was 6 to 9% too high, partly because their relaxed cells are denser than the measured ones."}, "notes": ["Local fields, which are strong in a molecule or a molecular ion, would lower the index most along its bonds, and can halve the birefringence, though they hardly changed a carbonate's.", "The onsets rest on HSE06's gap, which is too narrow in such crystals, and leave out excitons, which lower a real edge and so take back much of that error, or reverse it. In our two tests, that gap lay 0.3 and 0.4 eV above the measured edge of absorption.", "Coordinates of k are in the reciprocal axes of the conventional cell.", "The remaining notes are on the crystal's structure and ground state.", "In a crystal of molecules, the gap in r²SCAN+rVV10 was typically 35 to 45% narrower than by G₀W₀ in our tests."], "structure": {"cell": {"a": 7.502, "b": 9.677, "c": 10.719, "alpha": 105.62, "beta": 104.47, "gamma": 99.51}, "sites": [["C", "2i", -0.0059, 0.4775, 0.3235], ["C", "2i", 0.0084, 0.2385, 0.9353], ["C", "2i", 0.0407, 0.2401, 0.5544], ["C", "2i", 0.076, 0.0346, 0.7836], ["C", "2i", 0.0831, 0.0615, 0.2154], ["C", "2i", 0.1209, 0.1845, 0.8587], ["C", "2i", 0.134, 0.741, 0.43], ["C", "2i", 0.1506, 0.8587, 0.0646], ["C", "2i", 0.1499, 0.5979, 0.3714], ["C", "2i", 0.1799, 0.4997, 0.6634], ["C", "2i", 0.1985, 0.359, 0.6008], ["C", "2i", 0.1969, 1.0083, 0.139], ["C", "2i", 0.3003, 0.8702, 0.4702], ["C", "2i", 0.3578, 0.7024, 0.9969], ["H", "2i", 0.0074, 0.3672, 0.2774], ["H", "2i", 0.054, 0.13, 0.5061], ["H", "2i", 0.0435, 0.3549, 0.9949], ["H", "2i", 0.1654, 0.9928, 0.7248], ["H", "2i", 0.1218, 0.178, 0.2752], ["H", "2i", 0.244, 0.2595, 0.8568], ["H", "2i", 0.2763, 0.852, 0.9095], ["H", "2i", 0.2856, 0.5798, 0.3627], ["H", "2i", 0.2845, 0.9692, 0.5402], ["H", "2i", 0.334, 0.344, 0.5891], ["H", "2i", 0.3214, 0.0816, 0.1376], ["H", "2i", 0.3151, 0.8953, 0.3791], ["H", "2i", 0.4321, 0.8456, 0.5187], ["H", "2i", 0.4851, 0.4266, 0.0854], ["O", "2i", 0.3276, 0.7846, 0.7368], ["O", "2i", 0.4663, 0.3879, 0.3113], ["N", "2i", 0.2647, 0.8068, 0.9834], ["N", "2i", 0.4509, 0.658, 0.9026], ["S", "2i", 0.3752, 0.6316, 0.1246], ["S", "2i", 0.3811, 0.6486, 0.7384]], "relaxed_in": "r²SCAN+rVV10", "starting_structure": "a measured one from the Crystallography Open Database"}, "values": {"refractive_index_at_long_wavelengths": 1.79, "electronic_permittivity": 3.19, "refractive_index_at_589_nm": 1.84, "refractive_index_at_589_nm_by_polarisation": {"at 33° from c": 1.7, "at 44° from a": 1.88, "at 43° from b": 1.92}, "birefringence_at_long_wavelengths": 0.211, "birefringence_at_589_nm": 0.228, "abbe_number": 21, "onset_of_direct_absorption_at_1_per_μm_eV": 4.01, "onset_above_band_gap_eV": 0.06, "onset_of_direct_absorption_at_10_per_μm_eV": 4.37, "direct_absorption_at_589_nm_per_μm": 0, "efficiency_of_an_ideal_solar_cell_0.5_μm_thick_by_direct_absorption_percent": 0.0}, "ground_state": {"method": "r²SCAN+rVV10", "program": "dft", "energy_above_hull_meV_per_atom": 210, "magnetic_order": "none"}, "notes_on_the_results": {"notes": ["Every transition is moved up by 0.80 eV, which makes the least direct gap 3.95 eV, as in HSE06. That is also its band gap.", "The transition across r²SCAN+rVV10's least direct gap, at the zone-boundary point k = (0, 0.5, −0.5), is forbidden or nearly so: its Kane energy 2|p|²/m is under 0.01 eV. The first transition at that point whose mean Kane energy is 1 eV or more lies 0.99 eV higher.", "Some polarisation reaches 1 per μm at 3.98 eV, and at 4.73 eV all of them do, a spread of 0.75 eV. The first polarisation lies at 50° from b and the last at 30° from a, 79° apart.", "Up to 11 eV, the mean ε₂, smoothed by 0.1 eV, has peaks of 2.7 at 4.9 eV and 4.9 at 6.1 eV.", "The remaining notes are on the crystal's structure and ground state.", "Its volume ends 8% smaller than in the measured structure from which it began. The calculation leaves out thermal and zero-point expansion."]}, "run_times": {"this_property": ["HSE06 single point with band energies (68 atoms, 12 k-points, bands at 6 k-points): 32 s on 32 vCPUs (Intel Xeon).", "r²SCAN+rVV10 single point with independent-particle optics (68 atoms, 36 k-points, 272 bands, k·p interpolation between the k-points): 42 s on 16 vCPUs (AMD EPYC).", "r²SCAN+rVV10 single point with independent-particle optics (68 atoms, 36 k-points, 1 k-point for the optics, 96 empty bands): 24 s on 16 vCPUs (AMD EPYC).", "Together these used 35 vCPU-minutes."]}}